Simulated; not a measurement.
{"formula": "C16H19N2Sb", "space_group": "P-1", "property": "orbital make-up of the electronic states", "method": {"name": "r²SCAN+rVV10, with Löwdin's projections of the states", "program": "our DFT code", "known_error": "In our tests on 61 crystals, our DFT code and VASP agreed within 0.05 eV on a centre and 1 point on a share nine times in ten, but another choice of orbitals often changes a share by 10 to 60% of itself, and typically moves a centre by 0.1 eV, or by 0.3 for an early metal's d and 0.7 for a metal's p."}, "notes": ["Our DFT code projects the states on free atoms' orbitals, made orthogonal by Löwdin's method, and our own script averages over energy, so counts and shares are approximate.", "A shell's centre is the mean energy of the middle 80% of its filled states, over all its element's atoms, and its marks are the means around their 10% and 90% points. Its count includes its share of the bonds, so a formally empty shell has one too.", "What a shell has below the lowest energy that is counted, as in the 2s bands of N, O and F, is left out, so its count can be short.", "Energies are from the valence-band top, and states are counted down to −12 eV, or −17 for Sb 5s. A shell may have gaps between its marks, so its centre is a mean and needn't be a level. Weight in a distant band can pull a mark far out, and the centre too.", "The shares of the highest filled and the lowest empty state are means over any states that are degenerate with them. Those within 0.3 eV can differ, since a flatter band nearby can outweigh that state.", "The rest of the states lies in shells that aren't named, such as most elements' outer s, or in no orbital, as between the atoms.", "These states are calculated without spin–orbit coupling, which would split Sb 5p.", "The remaining notes are on the crystal's structure and ground state.", "In a crystal of molecules, the gap in r²SCAN+rVV10 was typically 35 to 45% narrower than by G₀W₀ in our tests."], "values": {"filled_shells": {"N 2p": {"electrons_per_atom": 4.1, "centre_eV": -4.37, "lower_mark_eV": -9.4, "upper_mark_eV": -0.5}, "H 1s": {"electrons_per_atom": 0.6, "centre_eV": -5.68, "lower_mark_eV": -9.1, "upper_mark_eV": -3.5}, "C 2p": {"electrons_per_atom": 2.9, "centre_eV": -5.12, "lower_mark_eV": -8.9, "upper_mark_eV": -1.5}, "Sb 5s": {"electrons_per_atom": 1.5, "centre_eV": -7.54, "lower_mark_eV": -11.7, "upper_mark_eV": -2.4}, "Sb 5p": {"electrons_per_atom": 2.0, "centre_eV": -3.73, "lower_mark_eV": -7.0, "upper_mark_eV": -0.7}}, "shares_within_0.3_eV_of_the_valence_band_top_percent": {"C 2p": 55, "N 2p": 34, "Sb 5p": 5, "H 1s": 3, "Sb 5s": 1, "the rest": 2}, "shares_within_0.3_eV_of_the_conduction_band_bottom_percent": {"Sb 5p": 65, "C 2p": 11, "N 2p": 5, "H 1s": 2, "the rest": 16}, "shares_of_the_highest_filled_state_percent": {"C 2p": 59, "N 2p": 35, "H 1s": 3, "Sb 5p": 1, "the rest": 2}, "shares_of_the_lowest_empty_state_percent": {"Sb 5p": 66, "C 2p": 10, "N 2p": 5, "H 1s": 3, "the rest": 16}}, "structure": {"cell": {"a": 7.868, "b": 9.682, "c": 10.791, "alpha": 101.34, "beta": 110.46, "gamma": 107.15}, "sites": [["N", "2i", 0.065, 0.0796, 0.1293], ["N", "2i", 0.0566, 0.2721, 0.9551], ["H", "2i", 0.0741, 0.8633, 0.4899], ["H", "2i", 0.0993, 0.6504, 0.6654], ["H", "2i", 0.1777, 0.3131, 0.048], ["H", "2i", 0.1807, 0.6004, 0.4381], ["H", "2i", 0.2124, 0.9171, 0.3232], ["H", "2i", 0.2325, 0.1105, 0.838], ["H", "2i", 0.2636, 0.3278, 0.6685], ["H", "2i", 0.3075, 0.5585, 0.162], ["H", "2i", 0.3029, 0.0526, 0.7033], ["H", "2i", 0.3187, 0.9616, 0.8311], ["H", "2i", 0.3471, 0.8392, 0.4364], ["H", "2i", 0.358, 0.7241, 0.9094], ["H", "2i", 0.3614, 0.8303, 0.2769], ["H", "2i", 0.4076, 0.2888, 0.2052], ["H", "2i", 0.4109, 0.6056, 0.6209], ["H", "2i", 0.4554, 0.4897, 0.0979], ["H", "2i", 0.4804, 0.6804, 0.1204], ["H", "2i", 0.5142, 0.3917, 0.5752], ["H", "2i", 0.4679, 0.8022, 0.6937], ["C", "2i", 0.0339, 0.1687, 0.4692], ["C", "2i", 0.0223, 0.8984, 0.673], ["C", "2i", 0.0584, 0.3723, 0.88], ["C", "2i", 0.07, 0.5666, 0.3314], ["C", "2i", 0.0882, 0.5746, 0.7263], ["C", "2i", 0.0882, 0.669, 0.2578], ["C", "2i", 0.1171, 0.1425, 0.2725], ["C", "2i", 0.2248, 0.2743, 0.5588], ["C", "2i", 0.2182, 0.5175, 0.9408], ["C", "2i", 0.231, 0.6151, 0.8624], ["C", "2i", 0.23, 0.0119, 0.7663], ["C", "2i", 0.2601, 0.8214, 0.3263], ["C", "2i", 0.3134, 0.2455, 0.3642], ["C", "2i", 0.3637, 0.3104, 0.5061], ["C", "2i", 0.3728, 0.5637, 0.0875], ["C", "2i", 0.468, 0.2842, 0.3113], ["Sb", "2i", 0.1484, 0.916, 0.0423]], "relaxed_in": "r²SCAN+rVV10", "starting_structure": "a measured one from the Crystallography Open Database"}, "ground_state": {"method": "r²SCAN+rVV10", "program": "our DFT code", "energy_above_hull_meV_per_atom": 140, "magnetic_order": "none"}, "notes_on_the_results": {"notes": ["The remaining notes are on the crystal's structure and ground state.", "Its volume ends 6% smaller than in the measured structure from which it began. The calculation leaves out thermal and zero-point expansion."]}, "run_times": {"this_property": ["Our DFT code, r²SCAN+rVV10 single point with density of states (76 atoms, 36 k-points, 336-point k-mesh for the density of states): 6.0 min on 16 vCPUs (Intel Xeon)."]}}